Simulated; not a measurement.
{"formula": "SiP", "space_group": "Cmc2_1", "property": "an insulator's optical gap, which is its quasiparticle gap less the exciton's binding", "method": {"name": "G₀W₀ with the Wannier–Mott model, starting from the crystal as relaxed in r²SCAN+rVV10", "program": "dft", "as_run": ["Optical gap by G₀W₀, with the Wannier–Mott model in place of the Bethe–Salpeter equation, in the DFT code, from r²SCAN's states on its structure from r²SCAN+rVV10. Spin–orbit coupling, phonons and the ions' screening are left out."], "by_quantity": ["optical gap: G₀W₀ and the Wannier–Mott model, for the lowest exciton, which may be dark or indirect; estimated for the indirect exciton, with the direct one at 2.16 eV, and with the binding by the Wannier–Mott model"], "in_general": "The lowest singlet exciton's binding energy is taken off G₀W₀'s gap from r²SCAN, which copper can make 1 eV too low. Spin–orbit coupling, phonons and the ions' screening are left out. The result missed 45 measured optical gaps above 3 eV by 0.4 eV on average, against HSE06's 0.8. It was 0.3 eV too high in d⁰ and f⁰ oxides under 5 eV, probably partly because our basis is incomplete, and averaged 0.3 too low above 5 eV. The DFT code calculates the quasiparticle levels and solves the equation. Our own scripts extrapolate both in k-points and basis, subtract the binding from the gap, and solve the Wannier–Mott model for an exciton that is too wide.", "caveats": ["No parameter was fitted to measurement, but r²SCAN is G₀W₀'s usual start here because it came nearest to measured gaps in tests, which may have included this crystal."]}, "notes": ["Optical gap by G₀W₀, with the Wannier–Mott model in place of the Bethe–Salpeter equation, in the DFT code, from r²SCAN's states on its structure from r²SCAN+rVV10. Spin–orbit coupling, phonons and the ions' screening are left out."], "caution": "Some of these results are doubtful; see the notes after them.", "values": {"optical_gap_by_G₀W₀_and_the_Wannier–Mott_model_in_eV": "2.01 (estimated for the indirect exciton, with the direct one at 2.16 eV, and with the binding by the Wannier–Mott model)", "energy_of_the_lowest_direct_exciton_by_G₀W₀_and_the_Wannier–Mott_model_in_eV": 2.16, "excess_of_the_least_direct_gap_over_the_band_gap_by_G₀W₀_before_the_exciton_in_eV": 0.15, "binding_energy_of_the_exciton_that_the_optical_gap_counts_in_eV": "0.08 (by the Wannier–Mott model)", "band_gap_by_G₀W₀_before_the_exciton_in_eV": 2.09, "is_found_to_have_a_dark_or_weak_lowest_exciton_with_no_bright_line_within_0.4_eV_(counted_as_no_if_its_brightness_isn't_calculated)": false}, "structure": {"cell": {"a": 3.518, "b": 20.508, "c": 13.827}, "sites": [["Si", "4a", 0, 0.0599, 0], ["Si", "4a", 0, 0.1707, 0.0416], ["Si", "4a", 0, 0.2021, 0.6129], ["Si", "4a", 0, 0.205, 0.4438], ["Si", "4a", 0, 0.4326, 0.9288], ["Si", "4a", 0, 0.4356, 0.0981], ["P", "4a", 0, 0.0004, 0.6401], ["P", "4a", 0, 0.1138, 0.3521], ["P", "4a", 0, 0.2311, 0.9018], ["P", "4a", 0, 0.3106, 0.6423], ["P", "4a", 0, 0.3444, 0.1897], ["P", "4a", 0, 0.4589, 0.3993]], "relaxed_in": "r²SCAN+rVV10", "starting_structure": "a measured one from the Crystallography Open Database"}, "notes_on_the_results": {"notes": ["Band gap by G₀W₀: 2.09 eV, indirect, from Γ to a point near k = (0.36, 0.93, 0). The least direct gap is 2.24 eV, at Γ. Here k is in the reciprocal axes of the conventional cell.", "The exciton is too wide for the equation's k-meshes, so its binding there isn't settled. The Wannier–Mott model stands in, with r²SCAN's masses and an electronic permittivity of 8.46 by perturbation theory. It gives a binding energy of 0.08 eV. The model is solved variationally, with a hydrogen-like orbit that has its own radius along each axis, since a mean over directions would bind this exciton too weakly. The exciton's brightness isn't calculated.", "Optical gap: 2.01 eV, with a numerical error of about 0.07 eV. That is an estimate of the indirect exciton's energy. Only the direct exciton is calculated, which lies at 2.16 eV, and the indirect one is taken to be bound as strongly. Light makes an indirect exciton only with a phonon, so absorption begins weakly."], "on_the_method": {"caveats": ["The exciton is too wide for the equation's k-meshes, so its binding there isn't settled. The Wannier–Mott model stands in, with r²SCAN's masses and an electronic permittivity of 8.46 by perturbation theory. It gives a binding energy of 0.08 eV.", "Optical gap: 2.01 eV, with a numerical error of about 0.07 eV. That is an estimate of the indirect exciton's energy."], "uncertainty_of_the_calculation": {"optical gap": "0.07 eV"}}}, "run_times": {"this_calculation": ["G₀W₀@r²SCAN quasiparticle energies with their ground state, 3 runs (24 atoms): from 6.8 min (10 k-points, 1,186 bands, 100 eV screening cutoff) to 20 min (20 k-points, 1,186 bands, 100 eV screening cutoff) on 16 vCPUs (AMD EPYC), summing to 37 min.", "G₀W₀@r²SCAN quasiparticle energies with their ground state, 2 runs (24 atoms, 3 k-points): 3.2 min (1,186 bands, 100 eV screening cutoff) and 12 min (1,272 bands, 105 eV screening cutoff) on 4 vCPUs (AMD EPYC).", "G₀W₀@r²SCAN quasiparticle energies with their ground state (24 atoms, 3 k-points, 4,802 bands, 260 eV screening cutoff): 16 min on 60 vCPUs (AMD EPYC).", "r²SCAN+rVV10 single point with band energies (24 atoms, 20 k-points, bands at 7 k-points): 22 s on 4 vCPUs (AMD EPYC).", "r²SCAN single point (24 atoms, 20 k-points): 7 s on 4 vCPUs (AMD EPYC).", "r²SCAN single point (24 atoms, 135 k-points): 26 s on 16 vCPUs (Intel Xeon).", "r²SCAN single point with band energies, 6 runs (24 atoms): from 7 s (20 k-points, bands at 15 k-points) to 47 s (20 k-points, bands at 67 k-points) on 16 vCPUs, summing to 2.3 min.", "r²SCAN DFPT permittivity and Born charges with their ground state (24 atoms, 81 k-points, 160-point k-mesh for the field's response in a reduced basis, 224-point k-mesh for the sum of the electric susceptibility): 2.5 min on 16 vCPUs (AMD EPYC).", "BSE@r²SCAN singlet and triplet excitons with their ground state and RPA screening, 4 runs (24 atoms, 8 valence and 10 conduction bands, 401 empty bands in the screening, 50 eV screening cutoff): from 1.9 min (20 k-points) to 14 min (80 k-points) on 16 vCPUs (Intel Xeon), summing to 24 min.", "Together these used 34 vCPU-hours."]}}